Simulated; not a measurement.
{"formula": "LiSm2IrO6", "space_group": "P2_1/c", "property": "electric field gradients and quadrupole couplings", "method": {"name": "r²SCAN", "program": "our DFT code", "known_error": "These runs use our DFT code's usual PAW data, as the ground state did."}, "notes": ["The gradients are for atoms at rest. Vzz is the tensor's principal value of largest size. A coupling is the size of eQVzz/h, for the isotope's tabulated quadrupole moment Q (Stone, IAEA, INDC(NDS)-0833, 2021). A site's number counts its element's sites in the structure's order.", "Spin–orbit coupling is left out, which can move the gradients at and beside Ir. In our tests it moved some heavy elements' by next to nothing, and Bi's in Bi₂Se₃ by over half.", "The gradients are those of the magnetic state, whose order, uneven filling of the orbitals or slight distortion can give a site a gradient or an asymmetry that the structure's symmetry forbids. Where it makes a site's atoms differ, the largest is given. An NQR line leaves out the hyperfine field of that order, which would split it.", "The gradient at Ir depends on how its open d shell is filled, which spin–orbit coupling, left out here, can change. In our tests on four salts of Fe with nearly degenerate d orbitals, the splittings were mostly 1.6 to 3 times too large.", "Any hyperfine field from the 4f moments of Sm is left out.", "The remaining notes are on the crystal's structure and ground state.", "Sm is calculated as trivalent, with its 4f electrons held in the core, so their moment and levels are left out. Its PAW file is pslibrary's, regenerated with an added f projector that was set by agreement with VASP.", "Sm's empty 4f level may really lie below the conduction band, and narrow the gap.", "The ground state's values with spin–orbit coupling are our DFT code's without it, plus the changes that VASP finds in r²SCAN, since our DFT code can't add it with our PAW files that hold 4f electrons in the core.", "The magnetic orders were compared without spin–orbit coupling, which is strong on Ir, and can change which is lowest.", "r²SCAN can choose the wrong magnetic order, or give one to a crystal that really has none."], "caution": "Some of these results are doubtful; see the notes after them.", "structure": {"cell": {"a": 5.336, "b": 5.72, "c": 9.215, "beta": 123.4}, "sites": [["Li", "2a", 0, 0, 0], ["Sm", "4e", 0.2269, 0.0755, 0.7453], ["Ir", "2d", 0.5, 0, 0.5], ["O", "4e", 0.1437, 0.1869, 0.4481], ["O", "4e", 0.2755, 0.7132, 0.4477], ["O", "4e", 0.3517, 0.032, 0.2503]], "relaxed_in": "r²SCAN", "starting_structure": "a measured one from the Crystallography Open Database"}, "values": {"sites": {"Li": {"Vzz_1e21_V_per_m2": 0.099, "asymmetry": 0.89, "isotope": "7Li", "quadrupole_coupling_size_MHz": 0.095, "highest_NQR_line_MHz": 0.054}, "Sm": {"Vzz_1e21_V_per_m2": null}, "Ir": {"Vzz_1e21_V_per_m2": 24.5, "asymmetry": 0.24, "Vzz_axis": "at 12° to its shortest bond (to O)", "isotope": "191Ir", "quadrupole_coupling_size_MHz": 484, "highest_NQR_line_MHz": 244}, "O1": {"Vzz_1e21_V_per_m2": 8.14, "asymmetry": 0.28, "isotope": "17O", "quadrupole_coupling_size_MHz": 5.04, "highest_NQR_line_MHz": 1.49}, "O2": {"Vzz_1e21_V_per_m2": 6.07, "asymmetry": 0.44, "isotope": "17O", "quadrupole_coupling_size_MHz": 3.76, "highest_NQR_line_MHz": 1.09}, "O3": {"Vzz_1e21_V_per_m2": 8.18, "asymmetry": 0.27, "isotope": "17O", "quadrupole_coupling_size_MHz": 5.06, "highest_NQR_line_MHz": 1.5}}}, "ground_state": {"method": "r²SCAN", "program": "our DFT code", "energy_above_hull_meV_per_atom": 0, "magnetic_order_without_4f_moments": "antiferromagnetic"}, "notes_on_the_results": {"notes": ["In 10²¹ V/m², Vzz comes out as −12.3 (asymmetry 0.27) at Sm. That isn't given as a value, since the 4f electrons are frozen as a round shell, which leaves out their own gradient.", "By Löwdin's projections in our DFT code, Ir's d orbitals hold 6.79 electrons, and dxy + dx²−y² − (dxz + dyz)/2 − dz² is +0.48, with z along the axis of Vzz. These counts move charge from anions to cations, so they compare only between sites with like neighbours, and to about 0.03 electron. A positive imbalance makes Vzz more positive, but uneven p orbitals, which aren't counted, often outweigh it.", "The gradient at Ir is less sure than the known error says.", "Where the asymmetry is near 1, Vzz's sign and axis say little.", "The remaining notes are on the crystal's structure and ground state.", "The ground state's band edges weren't searched for again with spin–orbit coupling, so its gap with that may be too wide.", "Without a U, the gap in r²SCAN of a compound with moments on an open d shell can be several times too narrow.", "By the formula's charges, its Ir has four 5d electrons, and in an octahedron spin–orbit coupling usually leaves such an ion with no moment (J = 0). So the real crystal may well have no moments on Ir, and no order of them. In our tests K₂OsBr₆ and Ba₂YIrO₆ kept their moments even with the coupling, though both are really non-magnetic (Warzanowski et al., doi:10.1103/PhysRevB.108.125120, 2023; and Hammerath et al., arXiv:1707.06027, 2017)."]}, "run_times": {"this_property": ["Our DFT code, r²SCAN single point with electric field gradients (40 atoms, 96 k-points, spin-polarised): 94 s on 16 vCPUs (Intel Xeon).", "Our DFT code, r²SCAN single point (40 atoms, 96 k-points, spin-polarised): 90 s on 16 vCPUs (AMD EPYC).", "Together these used 49 vCPU-minutes."]}}